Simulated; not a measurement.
{"formula": "Rb3ReBr2F6", "space_group": "C2/m", "property": "effective masses", "method": {"name": "r²SCAN without spin–orbit coupling or phonons, as the bare bands' conductivity masses, averaged over each edge's carriers at 300 K", "program": "The DFT code and BoltzTraP2 26.3.1"}, "notes": ["A carrier's mass is the harmonic mean over directions.", "The distance to the next band is the least at one k-point, among the states within 0.1 eV of the edge.", "A density-of-states mass is that of one band with both spins which would hold as many carriers.", "Spin–orbit coupling on its heavy atoms can change the masses markedly.", "The moments are held in their order, which a real crystal may have lost at 300 K. Another order, even of nearly the same energy, can halve or double a heavy mass.", "Values are capped at 50 mₑ. A heavier mass is only rough, and the interpolation's noise can make it far too light.", "Coordinates of k are in the reciprocal axes of the conventional cell.", "The remaining notes are on the crystal's structure and ground state.", "The magnetic orders were compared without spin–orbit coupling, which is strong on Re, and can change which is lowest.", "r²SCAN can choose the wrong magnetic order, or give one to a crystal that really has none."], "caution": "Some of these results are doubtful; see the notes after them.", "values": {"electron_mass_mₑ": 11, "electron_masses_by_direction_mₑ": {"along c": 3.7, "along b": "over 50", "along a": "over 50"}, "electron_density_of_states_mass_mₑ": 7.3, "effective_density_of_conduction_states_at_300_K_per_cm3": 4.9e+20, "conduction_bottom_at": "zone-boundary point k = (1, 0, 0)", "distance_to_the_next_conduction_band_of_its_spin_eV": 3.77, "distance_to_the_conduction_bottom_of_the_other_spin_eV": 0.83, "hole_mass_mₑ": "over 50", "hole_masses_by_direction_mₑ": {"along a": "over 50", "normal to the ab plane": "over 50", "along b": "over 50"}, "hole_density_of_states_mass_mₑ": 14, "effective_density_of_valence_states_at_300_K_per_cm3": 1.3e+21, "valence_top_at": "zone-boundary point k = (1, 0, −0.5)", "distance_to_the_next_valence_band_of_its_spin_eV": 0.01, "distance_to_the_valence_top_of_the_other_spin_eV": 0.14}, "structure": {"cell": {"a": 16.564, "b": 7.918, "c": 5.306, "beta": 91.22}, "sites": [["Rb", "2a", 0, 0, 0], ["Rb", "4f", 0.25, 0.25, 0.5], ["Re", "2d", 0, 0.5, 0.5], ["Br", "4i", 0.1965, 0, 0.9971], ["F", "4i", 0.3832, 0, 0.5189], ["F", "8j", 0.0071, 0.3298, 0.7445]], "relaxed_in": "r²SCAN", "starting_structure": "a calculated one from the Alexandria database"}, "ground_state": {"method": "r²SCAN", "program": "dft", "energy_above_hull_meV_per_atom": 72, "magnetic_order": "ferromagnetic", "kind_of_order_is_decided_in_this_method": false}, "notes_on_the_results": {"notes": ["Electrons, whose edge lies at the zone-boundary point k = (1, 0, 0): 3.74 mₑ along c, 140 along b and over 100000 along a, with a harmonic mean of 10.9. Their density-of-states mass, that of one band with both spins which would hold as many carriers as all their valleys do, is 7.28 mₑ. At the edge's own wavevector, the next band of its spin lies 4.42 eV higher. Among the states within 0.1 eV of the edge, that vertical distance falls to about 3.77 eV. The other spin's edge lies about 0.83 eV higher.", "Holes, whose edge lies at the zone-boundary point k = (1, 0, −0.5): 55 mₑ along a, 68 normal to the ab plane and 110 along b, with a harmonic mean of 72. Their density-of-states mass, that of one band with both spins which would hold as many carriers as all their valleys do, is 14.0 mₑ. At the edge's own wavevector, the next band of its spin lies 0.09 eV lower. Among the states within 0.1 eV of the edge, that vertical distance falls to about 0.01 eV. The other spin's edge lies about 0.14 eV lower.", "HSE06 puts the conduction bottom at Γ, so the electrons' masses may differ from these.", "HSE06 puts the valence top at Γ, so the holes' masses may differ from these.", "The gap of these bands, 0.49 eV, is well under HSE06's, 1.49, so their edges may be other states than the real ones, or have other shapes.", "The remaining notes are on the crystal's structure and ground state.", "The magnetic order is undecided, since the lowest states are too close to rank with confidence.", "Without a U, the gap in r²SCAN of a compound with moments on an open d shell can be several times too narrow."], "on_the_method": {"known_error": "We have no test on magnets or on bands as narrow as its electrons' and holes', whose masses depend strongly on the functional, and whose real carriers often hop as small polarons."}}, "run_times": {"this_property": ["r²SCAN single point with band energies, 5 runs (12 atoms, 128 k-points, spin-polarised): from 15 s (bands at 1 k-point) to 52 s (bands at 165 k-points) on 16 vCPUs (Intel Xeon), summing to 2.8 min.", "BoltzTraP2, band interpolation and Boltzmann transport (12 atoms, 7 bands, 177 irreducible k-points): 4 s on 4 vCPUs (Intel Xeon).", "Together these used 46 vCPU-minutes."]}}